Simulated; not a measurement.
{"formula": "Cs2KV3F12", "space_group": "P-1", "property": "band gap", "method": {"name": "HSE06, without phonons or spin–orbit coupling", "program": "dft", "known_error": "In our tests on 44 magnetic insulators of 3d metals, HSE06 missed the measured gap, mostly an edge of absorption, by 0.7 eV on average, and was usually too wide."}, "notes": ["Excitations within a partly filled d shell can absorb light far below this gap.", "Coordinates of k are in the reciprocal axes of the conventional cell.", "The remaining notes are on the crystal's structure and ground state.", "r²SCAN+U can choose the wrong magnetic order, or give one to a crystal that really has none.", "With a U, an order of the d orbitals can distort a crystal far more than it really does."], "caution": "The crystal's structure or ground state is in some doubt; see the notes after the results.", "structure": {"cell": {"a": 7.386, "b": 7.485, "c": 7.496, "alpha": 60.13, "beta": 62.26, "gamma": 62.14}, "sites": [["Cs", "2i", 0.1517, 0.6259, 0.633], ["K", "1a", 0, 0, 0], ["V", "1d", 0.5, 0, 0], ["V", "1e", 0.5, 0.5, 0], ["V", "1f", 0.5, 0, 0.5], ["F", "2i", 0.2019, 0.0494, 0.5872], ["F", "2i", 0.2026, 0.5861, 0.0466], ["F", "2i", 0.205, 0.1273, 0.1081], ["F", "2i", 0.4433, 0.7303, 0.1018], ["F", "2i", 0.4528, 0.1013, 0.7163], ["F", "2i", 0.4623, 0.3101, 0.2999]], "relaxed_in": "r²SCAN+U (U = 1 eV on V)", "starting_structure": "a calculated one from the Alexandria database"}, "values": {"band_gap_eV": 3.33, "gap_type": "direct", "valence_top_at": "zone-boundary point k = (0.5, 0, 0)", "conduction_bottom_at": "zone-boundary point k = (0.5, 0, 0)", "least_direct_gap_eV": 3.33, "sizes_of_the_largest_moments_within_atomic_spheres_μB": {"V": 1.52}}, "ground_state": {"method": "r²SCAN+U", "program": "dft", "energy_above_hull_meV_per_atom": 0, "band_gap_eV": 1.72, "magnetic_order": "ferromagnetic", "kind_of_order_is_decided_in_this_method": false}, "notes_on_the_results": {"notes": ["Both edges belong to the majority spin.", "The conduction bands are as low at Γ, to within 0.01 eV.", "The remaining notes are on the crystal's structure and ground state.", "The crystal's relaxation began in space group R-3m with 18 atoms in the primitive cell, and didn't keep that symmetry.", "The magnetic order is undecided, since an order that lay near or below parallel spins in rougher runs has no final run on this structure."]}, "run_times": {"this_property": ["HSE06 single point with band energies (18 atoms, 3×3×3 k-mesh, bands at 8 k-points, spin-polarised): 2.4 min on 16 vCPUs (Intel Xeon)."]}}